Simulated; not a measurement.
{"formula": "Cr2(SO4)3", "space_group": "P2_1/c", "property": "electric field gradients and quadrupole couplings", "method": {"name": "r²SCAN+U (U = 1 eV on Cr)", "program": "dft", "known_error": "In our tests on 74 crystals, none a known magnet or with a U, 83 quadrupole couplings lay typically 10% from the measured ones, but small ones can be far off, and in four salts with nearly degenerate d orbitals Fe's Mössbauer splittings were mostly 1.6 to 3 times too large."}, "notes": ["The gradients are for atoms at rest. Vzz is the tensor's principal value of largest size. A coupling is the size of eQVzz/h, for the isotope's tabulated quadrupole moment Q (Stone, IAEA, INDC(NDS)-0833, 2021). A site's number counts its element's sites in the structure's order.", "The gradients are those of the magnetic state, whose order, uneven filling of the orbitals or slight distortion can give a site a gradient or an asymmetry that the structure's symmetry forbids. Where it makes a site's atoms differ, the largest is given. An NQR line leaves out the hyperfine field of that order, which would split it.", "The remaining notes are on the crystal's structure and ground state.", "In our tests on oxides, the gap in r²SCAN with a U missed measured ones by 0.5 eV on average, and was about as often too wide as too narrow.", "r²SCAN+U can choose the wrong magnetic order, or give one to a crystal that really has none."], "caution": "Some of these results are doubtful; see the notes after them.", "values": {"sites": {"Cr1": {"Vzz_1e21_V_per_m2": -0.43, "asymmetry": 0.64, "isotope": "53Cr", "quadrupole_coupling_size_MHz": 1.56, "highest_NQR_line_MHz": 0.831}, "Cr2": {"Vzz_1e21_V_per_m2": -1.42, "asymmetry": 0.91, "isotope": "53Cr", "quadrupole_coupling_size_MHz": 5.14, "highest_NQR_line_MHz": 2.9}, "S1": {"Vzz_1e21_V_per_m2": 1.03, "asymmetry": 0.73, "isotope": "33S", "quadrupole_coupling_size_MHz": 1.73, "highest_NQR_line_MHz": 0.942}, "S2": {"Vzz_1e21_V_per_m2": 1.73, "asymmetry": 0.41, "isotope": "33S", "quadrupole_coupling_size_MHz": 2.91, "highest_NQR_line_MHz": 1.49}, "S3": {"Vzz_1e21_V_per_m2": 0.96, "asymmetry": 0.82, "isotope": "33S", "quadrupole_coupling_size_MHz": 1.6, "highest_NQR_line_MHz": 0.887}, "O1": {"Vzz_1e21_V_per_m2": 14.5, "asymmetry": 0.21, "Vzz_axis": "towards a neighbouring S", "isotope": "17O", "quadrupole_coupling_size_MHz": 8.95, "highest_NQR_line_MHz": 2.66}, "O2": {"Vzz_1e21_V_per_m2": 14.6, "asymmetry": 0.17, "Vzz_axis": "towards a neighbouring S", "isotope": "17O", "quadrupole_coupling_size_MHz": 9.06, "highest_NQR_line_MHz": 2.7}, "O3": {"Vzz_1e21_V_per_m2": 14.6, "asymmetry": 0.33, "Vzz_axis": "towards a neighbouring S", "isotope": "17O", "quadrupole_coupling_size_MHz": 9.02, "highest_NQR_line_MHz": 2.65}, "O4": {"Vzz_1e21_V_per_m2": 15.2, "asymmetry": 0.09, "Vzz_axis": "towards a neighbouring S", "isotope": "17O", "quadrupole_coupling_size_MHz": 9.41, "highest_NQR_line_MHz": 2.82}, "O5": {"Vzz_1e21_V_per_m2": 15.0, "asymmetry": 0.18, "Vzz_axis": "towards a neighbouring S", "isotope": "17O", "quadrupole_coupling_size_MHz": 9.29, "highest_NQR_line_MHz": 2.77}, "O6": {"Vzz_1e21_V_per_m2": 14.6, "asymmetry": 0.25, "Vzz_axis": "towards a neighbouring S", "isotope": "17O", "quadrupole_coupling_size_MHz": 9.04, "highest_NQR_line_MHz": 2.68}, "O7": {"Vzz_1e21_V_per_m2": 14.6, "asymmetry": 0.23, "Vzz_axis": "towards a neighbouring S", "isotope": "17O", "quadrupole_coupling_size_MHz": 9.03, "highest_NQR_line_MHz": 2.68}, "O8": {"Vzz_1e21_V_per_m2": 14.7, "asymmetry": 0.22, "Vzz_axis": "towards a neighbouring S", "isotope": "17O", "quadrupole_coupling_size_MHz": 9.08, "highest_NQR_line_MHz": 2.7}, "O9": {"Vzz_1e21_V_per_m2": 15.1, "asymmetry": 0.1, "Vzz_axis": "towards a neighbouring S", "isotope": "17O", "quadrupole_coupling_size_MHz": 9.34, "highest_NQR_line_MHz": 2.8}, "O10": {"Vzz_1e21_V_per_m2": 14.5, "asymmetry": 0.23, "Vzz_axis": "towards a neighbouring S", "isotope": "17O", "quadrupole_coupling_size_MHz": 8.98, "highest_NQR_line_MHz": 2.67}, "O11": {"Vzz_1e21_V_per_m2": 14.6, "asymmetry": 0.25, "Vzz_axis": "towards a neighbouring S", "isotope": "17O", "quadrupole_coupling_size_MHz": 9.05, "highest_NQR_line_MHz": 2.68}, "O12": {"Vzz_1e21_V_per_m2": 14.9, "asymmetry": 0.17, "Vzz_axis": "towards a neighbouring S", "isotope": "17O", "quadrupole_coupling_size_MHz": 9.22, "highest_NQR_line_MHz": 2.75}}}, "structure": {"cell": {"a": 8.205, "b": 8.499, "c": 14.015, "beta": 124.85}, "sites": [["Cr", "4e", 0.1313, 0.0335, 0.3839], ["Cr", "4e", 0.3671, 0.0354, 0.1141], ["S", "4e", 0.0366, 0.6171, 0.6457], ["S", "4e", 0.2551, 0.1196, 0.6519], ["S", "4e", 0.4548, 0.7477, 0.9929], ["O", "4e", 0.0343, 0.7249, 0.1881], ["O", "4e", 0.1133, 0.5023, 0.7405], ["O", "4e", 0.1206, 0.0792, 0.686], ["O", "4e", 0.1566, 0.0906, 0.5273], ["O", "4e", 0.1692, 0.0742, 0.9486], ["O", "4e", 0.1678, 0.6145, 0.6051], ["O", "4e", 0.2611, 0.6731, 0.9462], ["O", "4e", 0.2986, 0.2109, 0.1764], ["O", "4e", 0.3865, 0.1318, 0.4409], ["O", "4e", 0.437, 0.023, 0.7185], ["O", "4e", 0.4546, 0.6875, 0.3947], ["O", "4e", 0.4863, 0.628, 0.5747]], "relaxed_in": "r²SCAN+U (U = 1 eV on Cr)", "starting_structure": "a calculated one from the Alexandria database"}, "ground_state": {"method": "r²SCAN+U", "program": "dft", "energy_above_hull_meV_per_atom": 0, "magnetic_order": "antiferromagnetic", "kind_of_order_is_decided_in_this_method": false}, "notes_on_the_results": {"notes": ["By Löwdin's projections, O4's p orbital along the axis of Vzz holds 1.45 electrons, and the two across it 1.80 each on average; O5's p orbital along the axis of Vzz holds 1.45 electrons, and the two across it 1.80 each on average; O9's p orbital along the axis of Vzz holds 1.45 electrons, and the two across it 1.79 each on average. These counts move charge from anions to cations, so they compare only between sites with like neighbours, and to about 0.03 electron. In our tests such counts followed large changes of a gradient, but not always those of about 10%.", "Where the asymmetry is near 1, Vzz's sign and axis say little.", "The remaining notes are on the crystal's structure and ground state.", "The magnetic order is undecided, since the lowest states are too close to rank with confidence.", "The gap depends on the order: in r²SCAN+U and on the same k-points, another state, with a net moment of 6.0 μB per formula unit, has a gap that is 0.20 eV narrower."]}, "run_times": {"this_property": ["r²SCAN+U single point with electric field gradients (68 atoms, 60 k-points, spin-polarised): 2.5 min on 16 vCPUs (AMD EPYC).", "r²SCAN+U single point (68 atoms, 60 k-points, spin-polarised): 3.1 min on 16 vCPUs (AMD EPYC).", "Together these used 90 vCPU-minutes."]}}